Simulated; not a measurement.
{"formula": "YAsO4", "space_group": "I4_1/amd", "property": "an insulator's gap by GW with its levels iterated, and r²SCAN's screening held", "method": {"name": "evGW₀, starting from the crystal as relaxed in r²SCAN", "program": "VASP 6.6.1; our DFT code", "as_run": ["evGW₀, by VASP on top of our DFT code's G₀W₀, on the structure that r²SCAN relaxed in our DFT code, without spin–orbit coupling or phonons. The levels in G are iterated, while the orbitals and the screening stay r²SCAN's."], "by_quantity": ["band gap, least direct gap: evGW₀"], "in_general": "The quasiparticle levels are put back into the Green's function until they reproduce themselves, while the orbitals and the screening stay r²SCAN's. That suits s and p semiconductors, and fails where r²SCAN's bands are poor. Spin–orbit coupling and phonons are left out. On nine simple solids it missed measured gaps, with phonons' effect removed, by 0.1 eV on average and 0.4 at worst. Our DFT code calculates the first step and VASP the further cycles. Our own scripts extrapolate the first step in plane waves and k-points, add the cycles' change, and interpolate onto denser bands."}, "notes": ["evGW₀, by VASP on top of our DFT code's G₀W₀, on the structure that r²SCAN relaxed in our DFT code, without spin–orbit coupling or phonons. The levels in G are iterated, while the orbitals and the screening stay r²SCAN's."], "values": {"band_gap_by_evGW₀_in_eV": 7.56, "least_direct_gap_by_evGW₀_in_eV": 7.56}, "structure": {"origin_choice": 2, "cell": {"a": 7.067, "c": 6.297}, "sites": [["Y", "4a", 0, 0.75, 0.125], ["As", "4b", 0, 0.25, 0.375], ["O", "16h", 0, 0.0686, 0.2008]], "relaxed_in": "r²SCAN", "starting_structure": "a calculated one from the Materials Project"}, "notes_on_the_results": {"notes": ["Band gap by evGW₀: 7.56 eV, direct, at Γ. Other k-points, in another valley or along a flat band, lie so near an edge in energy that whether the gap is direct is too close to tell. Taken at face value, the valence band is about as high at a point near k = (0, 0, 0.25) as at Γ. Here k is in the reciprocal axes of the conventional cell.", "Between the two edge states r²SCAN gives a gap of 4.87 eV, one step of GW from it gives 7.19 and evGW₀ gives 7.56.", "One step keeps only the share Z of the correction, 0.78 at the top and 0.84 at the bottom, and iterating the levels restores part of the rest.", "Convergence: the first step is our DFT code's, extrapolated in its k-mesh and basis, with a remainder that is fitted to higher cutoffs in small cells. What the cycles add to it is VASP's, on 32 k-points with the screening cut off at 100 eV. The numerical error is about ±0.09 eV, its largest part from the first step's extrapolations."], "on_the_method": {"caveats": ["The numerical error is about ±0.09 eV, its largest part from the first step's extrapolations."], "uncertainty_of_the_calculation": {"band gap": "0.09 eV"}}}, "run_times": {"this_calculation": ["Our DFT code, G₀W₀@r²SCAN quasiparticle energies with their ground state, 5 runs (12 atoms): from 10 s (4 k-points, 407 bands, 100 eV screening cutoff) to 61 s (4 k-points, 1,547 bands, 260 eV screening cutoff) on 4 vCPUs (AMD EPYC), summing to 2.5 min.", "Our DFT code, G₀W₀@r²SCAN quasiparticle energies with their ground state (12 atoms, 4×4×4 k-mesh, 407 bands, 100 eV screening cutoff): 21 s on 16 vCPUs (AMD EPYC).", "Our DFT code, r²SCAN single point with band energies (12 atoms, 4×4×4 k-mesh, bands at 10 k-points): 6 s on 4 vCPUs (AMD EPYC)."]}}